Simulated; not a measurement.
{"formula": "MgSc2Se4", "space_group": "Fd-3m", "property": "point defect", "of": {"defect": "Al on Mg's site"}, "method": {"name": "r²SCAN supercell at one k-point, searched from several starting structures in PBEsol, corrected for its size, and set against HSE06's band edges", "program": "VASP 6.6.1, with our DFT code for the band edges and the permittivity, and pydefect 0.10.1 for the correction"}, "notes": ["Charges from +1 to −1 were calculated, in a supercell of 56 atoms whose images lie 11.2 Å apart. There, at one mean-value k-point, away from Γ, VASP relaxed nine defect structures with PBEsol, and then, with r²SCAN, the best at each charge that the defect held. A relaxation stops, often at its first step in the second functional, once it is predicted to gain under 4 meV more in the first or 8 meV in the second, and that gain is counted. One that runs out of steps may have up to 50 meV left. The size correction (after Kumagai and Oba) uses a static permittivity of 14.6.", "Only the nearest neighbours are listed, so longer bonds may be left out.", "The remaining notes are on the crystal's structure and ground state.", "The gap in r²SCAN is typically 20 to 30% too narrow, by our tests."], "caution": "Some of these results are doubtful; see the notes after them.", "values": {"host_band_gap_eV": 2.03, "stable_charges": [1, 0], "transition_levels": [{"charges": "+1/0", "above_valence_band_eV": 2.0, "below_conduction_band_eV": 0.03, "kind": "shallow donor"}], "formation_energy_with_fermi_level_at_valence_band_top_eV": {"+1": -1.4, "0": 0.59}, "formation_energy_with_fermi_level_in_mid_gap_eV": -0.39, "growth_for_these_energies": {"favours_the_defect": "most", "chemical_potentials_from_elements_at_0_K_eV": {"Al": 0.0, "Mg": -1.25}, "in_equilibrium_with": ["elemental Al", "solid Sc₂Se₃ from the Materials Project", "solid ScAlSe₃ (structure by analogy)"]}}, "structure": {"origin_choice": 2, "cell": {"a": 11.176}, "sites": [["Mg", "8a", 0.125, 0.125, 0.125], ["Sc", "16d", 0.5, 0.5, 0.5], ["Se", "32e", 0.2575, 0.2575, 0.2575]], "relaxed_in": "r²SCAN", "starting_structure": "a calculated one from the Materials Project"}, "ground_state": {"method": "r²SCAN", "program": "our DFT code", "energy_above_hull_meV_per_atom": 0, "magnetic_order": "none"}, "notes_on_the_results": {"notes": ["Aligned by the mean electrostatic potential, HSE06's valence-band top lies 0.25 eV below r²SCAN's, and its conduction-band bottom 0.24 eV above r²SCAN's, whose gap is 1.54 eV with the supercell's settings. Unless it is said below, a deep level stays put while those edges move, so its depth changes by that edge's shift.", "The level (+1/0) is shallow: no deeper state of its electron was found by a search that began in PBEsol, and a hydrogen-like model with a calculated band mass of 0.52 free-electron masses binds it by roughly 0.033 eV.", "At a charge of +1, it has 4 Se at 2.43 Å, where Mg had 4 Se at 2.57 Å.", "At a charge of −1 the extra electrons spread widely from each of the search's usual starting structures that settled in PBEsol, whose conduction band lies too low. So three distorted starting structures were relaxed again at a k-point where that band lies 0.48 eV higher. None gave a settled structure with those electrons localised in the gap. A DX centre isn't ruled out.", "With the Fermi level at the valence-band top, the formation energy is 3.02 eV at a charge of −1. By these runs that charge is never stable, and in a larger cell the defect may not keep it.", "With the Fermi level less than 1.40 eV above the valence-band top its energy is below zero, so it would form until it had pushed the Fermi level back.", "The remaining notes are on the crystal's structure and ground state.", "Learned potentials relaxed some other structures of this formula and put them higher, and DFT didn't calculate them, so one may still be lower."], "on_the_method": {"known_error": "Twenty donors' levels were 0.15 eV from measured ones on average, but the seven deeper than 0.1 eV were 0.4 off and the worst 1.4; formation energies were 0.5 eV off for Schottky and Frenkel pairs, nearly all in halides, and a like calculation of neutral oxygen vacancies was 0.8 eV off."}}, "run_times": {"this_property": ["Our DFT code, r²SCAN single point (14 atoms, 3×3×3 k-mesh): 5 s on 4 vCPUs (AMD EPYC 9R45).", "Our DFT code, HSE06 single point (14 atoms, 3×3×3 k-mesh): 29 s on 16 vCPUs (AMD EPYC).", "Our DFT code, r²SCAN single point with band energies (14 atoms, 4×4×4 k-mesh, bands at 4 k-points): 10 s on 4 vCPUs (AMD EPYC).", "Our DFT code, r²SCAN DFPT Γ-point phonons, permittivity and Born charges with their ground state (14 atoms, 4×4×4 k-mesh, further k-points of its own for the field's response): 1.8 min on 4 vCPUs (AMD EPYC 9R45).", "pydefect, finite-size charge corrections, 9 runs: 1 to 3 s each on 4 vCPUs (AMD EPYC), summing to 23 s.", "Its runs, timed or not, include those on the perfect crystal, and any on an element, but not those behind its hull of competing phases."]}}